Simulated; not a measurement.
{"film": "amorphous InGaZnO₄", "defect": "an oxygen vacancy", "method": "Plane-wave PAW DFT in VASP 6.6.1, with the potentials In_d, Ga_d_GW, Zn, O and H, at 450 eV, in a periodic amorphous cell of about 72 metal atoms, made self-consistent at the one k-point (¼, ¼, ¼). Each run begins with a rough one in PBEsol, which in a charged cell gives a BRMIX warning, as it starts from neutral atoms. Every run is a single point at a structure that r²SCAN relaxed in our DFT code, in a cell that a learned potential had quenched. A defect's structure is a minimum from a search about one site. It needn't be the lowest there, nor its charge the stable one. The cell has one defect for about 100 O, and a uniform background cancels any charge. Its O are matched to the perfect film's by the least movement, which also names any vacant site, and a distance from the defect is from the nearest of that site and its H. r²SCAN and LAK are meta-GGAs, and HSE06 is a screened hybrid. A quadrupole coupling, as NMR sees it, is C_Q = eQV_zz/h, where V_zz is the largest principal value in size of the electric field gradient at the nucleus, with the atoms at rest and no spin. η is that tensor's asymmetry, from 0 to 1, and near 1 the sign of C_Q means little. Q is 2.85783 for ²H, −25.58 for ¹⁷O, 772 for ¹¹⁵In, 107 for ⁷¹Ga and 122 for ⁶⁷Zn, in mb (Pyykkö, Mol. Phys. 116, 1328, 2018), the last good to 8%. The cores are frozen, so their polarisation is left out. The atoms described are any H, any hydroxyl's O, the nearest metal to any H on metal and, where electrons are trapped, the nearby metal or pair of metals whose spheres gain most s electrons in r²SCAN. Beside an H, those must also match the metals that hold the electrons in our DFT code. If that leaves no O or no metal, the most changed one is added, which is that within 4 Å whose 1s level the defect moves most, up or down. In, Ga and Zn count as bonded to O within 2.65, 2.35 and 2.5 Å, and to H within 2.45, 2.2 and 2.25, and H to O within 1.3.", "film's_making": "The film is modelled by 8 cubic, periodic and stoichiometric cells of 168 atoms, with no surface and no hydrogen of their own. A learned potential cooled each from a melt, at 10 K/ps from 1,900 to 700 K, at no pressure. r²SCAN relaxed the cells to zero pressure, though a cube keeps a shear stress of about 1 GPa, and aged them: it put a vacancy (neutral, and +2) or a proton at each O, or a hydride beside each metal atom, relaxed, undid that and relaxed again, and kept any form that was over 0.04 eV lower with no O–O or metal–metal bond. A wider search can still find lower ones. A sputtered or ALD film isn't made so, and its structure may differ.", "known_errors": "Against PySCF's r²SCAN with all electrons in 11 small molecules, the gradients at In, Ga and Zn were on average 10 to 12% too small with the usual potentials, and 2 to 4% with semicore ones, which free the next s and p shells. With either they were about 4% too small at O, and 3% too large at H. In four cells of amorphous InGaZnO₄, semicore potentials raised In's by 10%, Ga's by 9% and Zn's by 4%. No value here is corrected for that. In five defects' cells with the usual potentials, a cutoff of 600 eV or four k-points moved an element's in r²SCAN by under 1% on average. No larger cell was tried, and no second code has repeated a film.", "lab_check": "Against seven measured couplings of Zn, Ga and O in crystalline oxides and hydroxides, r²SCAN's median miss was 20%, which misses our bar of 15%, LAK's 20% and HSE06's 18%. r²SCAN's were 20 to 26% too small at three Ga, 43% at the one Zn, and up to 17% too large at three O. With semicore potentials, which we tried afterwards, its median miss was 18%. We found none at In or H, or in a film.", "series": "Quadrupole couplings: oxygen vacancies in amorphous InGaZnO₄", "cell": {"name": "cell 8, site 93", "atoms_with_no_defect": "In24 Ga24 Zn24 O96", "side_Å": 12.92, "film's_density_g/cm³": 5.84}, "charge": "+2", "metals_about_the_vacant_site_in_the_perfect_film": "In2Zn2", "atoms_within_4_Å_of_the_defect_or_described_below,_by_their_numbers_in_this_cell,_xyz_in_Å": "the vacant site: 0.00 0.00 0.00; O 94: -0.61 -0.58 1.87; Zn 70: 0.95 0.73 1.74; In 0: -2.25 -0.30 0.57; In 1: -0.25 1.68 -1.63; O 120: 2.22 -0.51 1.04; O 92: -1.99 1.51 -0.39; O 96: 1.47 0.45 -2.03; Zn 63: 1.68 -1.94 -0.18; O 97: 0.60 -2.21 -1.89; O 156: -1.06 0.09 -2.93; Ga 25: -0.60 -2.47 1.89; Ga 26: 0.66 -0.75 -3.20; O 80: -2.88 -1.41 -1.14; O 83: 0.76 -3.19 0.96; O 123: 1.07 2.85 1.61; O 98: 1.26 3.03 -1.19; O 137: -2.39 -2.48 1.23; O 73: 0.70 1.10 3.68", "about_this_form": ["A wider search in r²SCAN has since found a lower form at this site and charge."], "nuclei": [{"nucleus": "¹⁷O of atom 94", "is": "the most changed O within 4 Å", "neighbours_(and_how_many_O_each_metal_has)": "Ga at 1.88 Å (4 O), Zn at 2.04 Å (4 O), In at 2.11 Å (5 O), Zn at 2.37 Å (4 O)", "from_the_defect_Å": 2.05, "in_the_perfect_film": "Ga at 1.83 Å (4 O), Zn at 1.98 Å (4 O), Zn at 2.10 Å (4 O), In at 2.23 Å (6 O)", "moved_from_there_Å": 0.6, "in_the_perfect_film_in_r²SCAN": {"C_Q_MHz": 3.13, "η": 0.65}, "C_Q_MHz": {"r²SCAN": 3.43, "LAK": 3.26, "HSE06": 3.62}, "η": {"r²SCAN": 0.84, "LAK": 0.91, "HSE06": 0.78}}, {"nucleus": "⁶⁷Zn of atom 70", "is": "the most changed metal within 4 Å", "neighbours": "O at 1.91, 1.99, 2.04 and 2.13 Å; nearest metal Ga at 2.91 Å", "from_the_defect_Å": 2.12, "in_the_perfect_film": "O at 1.92, 1.96, 1.97 and 2.10 Å; nearest metal Zn at 2.95 Å", "moved_from_there_Å": 0.38, "in_the_perfect_film_in_r²SCAN": {"C_Q_MHz": 28.0, "η": 0.52}, "C_Q_MHz": {"r²SCAN": 24.8, "LAK": 25.3, "HSE06": 25.1}, "η": {"r²SCAN": 0.92, "LAK": 0.91, "HSE06": 0.96}}], "other_atoms_within_4_Å": {"columns": "the atom (and its neighbours), its distance from the defect in Å, C_Q in MHz in the perfect film in r²SCAN, the same here in r²SCAN, LAK and HSE06, and η here in r²SCAN", "rows": ["In 0 (5 O, was 6 O) 2.34 151 -116 -114 -121 0.89", "In 1 (5 O, was 6 O) 2.35 -148 212 208 226 0.86", "O 120 (GaZn2) 2.51 4.54 5.52 5.15 5.70 0.23", "O 92 (In3, was In3Ga) 2.53 -2.29 4.16 3.93 4.39 0.67", "O 96 (In2Ga) 2.54 -5.01 4.08 3.81 4.29 0.57", "Zn 63 (4 O, was 5 O) 2.57 -16.8 23.4 23.8 23.7 0.03", "O 97 (Ga2Zn2) 2.97 -2.60 2.63 2.45 2.74 0.60", "O 156 (In3Ga) 3.11 -2.11 2.22 2.12 2.28 0.61", "Ga 25 (4 O) 3.16 22.6 26.8 26.7 27.9 0.26", "Ga 26 (5 O) 3.35 -11.5 -15.1 -15.2 -15.8 0.38", "O 80 (In2Ga) 3.40 4.78 4.70 4.28 5.01 0.38", "O 83 (InGaZn) 3.42 5.44 5.05 4.55 5.34 0.52", "O 123 (InGa2Zn, was InGa2) 3.45 -4.28 -3.10 -2.99 -3.16 0.56", "O 98 (In2Ga) 3.49 5.67 5.66 5.29 5.94 0.27", "O 137 (InGa2Zn) 3.66 3.24 3.27 3.15 3.29 0.35", "O 73 (GaZn3) 3.91 -2.62 -3.12 -2.98 -3.22 0.47"]}, "run_times": ["r²SCAN ground state, with core levels and field gradients, in VASP, 2 runs (167 to 168 atoms): 492 to 803 s each on 16 vCPUs (AMD EPYC).", "LAK ground state, with core levels and field gradients, in VASP (167 atoms): 718 s on 16 vCPUs (Intel Xeon).", "HSE06 ground state, with core levels and field gradients, in VASP (167 atoms): 4,221 s on 16 vCPUs (AMD EPYC)."]}